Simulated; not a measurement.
{"formula": "Cu6SnWSe8", "space_group": "F-43m", "property": "point defect", "of": {"defect": "Cu vacancy"}, "method": {"name": "HSE06 supercell at one k-point, with the atoms held where r²SCAN left them after a search in PBEsol, and corrected for its size", "program": "VASP 6.6.1, with our DFT code for the band gap and the permittivities, and pydefect 0.10.1 for the correction"}, "notes": ["A shallow level's depth isn't the hybrid's own, since the model takes its mass and permittivity from the study in r²SCAN.", "The remaining notes are on the crystal's structure and ground state.", "r²SCAN puts Cu's and Ag's filled d levels too high, so such a compound's gap is typically 0.6 to 1.1 eV too narrow, and can close."], "caution": "Some of these results are doubtful; see the notes after them.", "structure": {"cell": {"a": 11.293}, "sites": [["Cu", "24f", 0.2468, 0, 0], ["Sn", "4c", 0.25, 0.25, 0.25], ["W", "4a", 0, 0, 0], ["Se", "16e", 0.3816, 0.3816, 0.3816], ["Se", "16e", 0.8775, 0.8775, 0.8775]], "relaxed_in": "r²SCAN", "starting_structure": "a calculated one from the Open Quantum Materials Database"}, "values": {"host_band_gap_eV": 1.05, "stable_charges": [0, -1], "transition_levels": [{"charges": "0/-1", "above_valence_band_eV": 0.14, "below_conduction_band_eV": 0.91, "kind": "shallow acceptor"}]}, "ground_state": {"method": "r²SCAN", "program": "our DFT code", "energy_above_hull_meV_per_atom": 0, "magnetic_order": "none"}, "notes_on_the_results": {"notes": ["Charges from +1 to −1 were calculated, in a supercell of 64 atoms whose images lie 11.3 Å apart. There, at one mean-value k-point, away from Γ, VASP relaxed five defect structures with PBEsol, and then, with r²SCAN, the best at each charge that the defect held. A relaxation stops, often at its first step in the second functional, once it is predicted to gain under 4 meV more in the first or 8 meV in the second, and that gain is counted. One that runs out of steps may have up to 50 meV left. The size correction (after Kumagai and Oba) uses a static permittivity of 9.5, from our DFT code's perturbation theory with r²SCAN. That functional gives this crystal a direct gap of only 0.38 eV, so the permittivity is a rough one, from a coarse k-mesh that avoids the points of high symmetry.", "VASP then ran HSE06 on two of the defect's structures and on the perfect cell, with the atoms held. Those are the states that were stable in r²SCAN or might become so, and the hybrid hasn't tested any other charge. The valence-band top is the perfect cell's highest level, moved by r²SCAN's step from its k-point to the true top, and the gap of 1.1 eV is HSE06's by our DFT code. These values leave out spin–orbit coupling, which narrows the ground state's gap by 0.03 eV.", "As the Fermi level rises through the gap, the defect's charge goes from 0 to −1. (0/−1) is shallow: no deeper state of its hole was found, and a hydrogen-like model with a calculated band mass of 0.94 free-electron masses binds it by roughly 0.14 eV. No positive state was found to be stable in the gap.", "Counting from the valence-band top, the study from r²SCAN's energies, in the same gap, has (0/−1) shallow, about 0.14 eV from the valence-band top by a hydrogen-like model.", "At a charge of −1, its 4 nearest Se (at first 2.42 Å away) move about 0.1 Å inwards, and its nearest W (at first 2.79 Å away) moves by under 0.05 Å on average.", "In HSE06 some of the charge is in a band at a charge of 0, so that state is left out.", "These further numbers aren't settled. A state at a charge of 0 isn't counted, since some of the charge is in a band. If it is counted, then by HSE06's own states, at 0 and −1, (0/−1) lies 0.16 eV above the valence-band top. The energy of so spread a hole depends on the cell. At its one k-point, the perfect crystal's highest filled level lies 0.08 eV below the valence-band top, and the hole gains up to 0.09 eV by exchange with itself.", "The remaining notes are on the crystal's structure and ground state.", "The ground state's band edges weren't searched for again with spin–orbit coupling, so its gap with that may be too wide."], "on_the_method": {"known_error": "This sort of defect wasn't checked systematically, but donors' levels deeper than 0.1 eV were 0.3 eV from measured ones on average, and anion vacancies' 0.5 eV."}}, "run_times": {"this_property": ["Our DFT code, r²SCAN single point (16 atoms, 3×3×3 k-mesh): 7 s on 4 vCPUs (AMD EPYC).", "Our DFT code, HSE06 single point (16 atoms, 4×4×4 k-mesh): 77 s on 16 vCPUs (AMD EPYC).", "Our DFT code, r²SCAN single point with band energies (16 atoms, 4×4×4 k-mesh, bands at 4 k-points): 15 s on 4 vCPUs (AMD EPYC).", "Our DFT code, r²SCAN DFPT permittivity and Born charges with their ground state (16 atoms, 3×3×3 k-mesh): 2.1 min on 16 vCPUs (AMD EPYC).", "Our DFT code, r²SCAN DFPT Γ-point phonons with their ground state (16 atoms, 3×3×3 k-mesh): 19 min on 16 vCPUs (AMD EPYC).", "pydefect, finite-size charge corrections, 5 runs: 2 to 3 s each on 4 vCPUs (AMD EPYC), summing to 13 s.", "Its runs, timed or not, include those on the perfect crystal, and the semilocal search for the defect's structures."]}}